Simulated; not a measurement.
{"formula": "ThMgZn4", "space_group": "P6/mmm", "property": "optical response and colour of a metal", "method": {"name": "r²SCAN", "program": "dft", "known_error": "In our tests on 21 metals, its reflectance near 633 nm missed the measured one by 4 percentage points in the median, but by 19 to 28 in copper, TiN and AuAl₂, and in an earlier test by 38 in VN."}, "notes": ["The spectrum is that of independent particles, without local fields or spin–orbit coupling. The free electrons' damping isn't calculated, but taken as 0.1 eV. The transitions between bands are smeared by 0.1 eV, and their lifetimes, which would smooth peaks and dips, are left out.", "A reflectance is a flat surface's at normal incidence, and the colour is that of its mirror reflection in daylight. They and ε are means over polarisations. The film is free-standing and has that mean ε, and the sunlight is AM1.5G. The sphere is far smaller than the wavelength, and a value for a range is a mean over photon energy.", "The lowest plasmon is taken as the first energy at which ε₁ rises through zero with an ε₂ under 2, or under 5 if that zero is sharp. The strongest peak of energy loss can lie far higher. Over 8 eV ε₁ often grazes zero, so the plasmon can be many eV wide, and another zero could have counted. Its energy hasn't been tested against measurement."], "values": {"unscreened_plasma_energy_of_free_electrons_eV": 4.3, "least_unscreened_plasma_energy_over_polarisations_eV": 4.19, "polarisation_of_plasmon_and_onset": "none, as they are those of the mean ε", "lowest_plasmon_eV": 13.37, "interband_onset_eV": null, "reflectance_percent": {"450 nm": 60, "550 nm": 61, "633 nm": 60, "650 nm": 60}, "permittivity_at_633_nm": {"ε1": -3.9, "ε2": 23}, "interband_ε2": {"0.5 eV": 66, "0.75 eV": 64, "1 eV": 43, "1.25 eV": 27, "1.5 eV": 29, "2 eV": 23, "3 eV": 12, "5 eV": 10}, "plasmonic_quality_−ε1/ε2_at_633_nm": 0.17, "colour_CIELAB": {"L*": 82, "a*": 0, "b*": 0, "C*": 0}, "sunlight_absorbed_by_an_opaque_piece_percent": 37, "daylight_through_a_10_nm_film_percent": 20, "width_of_hyperbolic_range_eV": 0.0, "absorption_of_a_small_sphere_in_water_um2_per_um3": {"400 to 700 nm": 15, "700 to 1350 nm": 4.7}, "mean_interband_ε2_from_800_to_2500_nm": 45}, "structure": {"cell": {"a": 4.322, "c": 7.042}, "sites": [["Th", "1a", 0, 0, 0], ["Mg", "1b", 0, 0, 0.5], ["Zn", "4h", "1/3", "2/3", 0.2894]], "relaxed_in": "r²SCAN", "starting_structure": "a guess, made by putting other elements into another crystal's structure, and relaxing or resizing it with learned potentials"}, "ground_state": {"method": "r²SCAN", "program": "dft", "energy_above_hull_meV_per_atom": 0, "magnetic_order": "none"}, "notes_on_the_results": {"notes": ["The free electrons' plasma energy is 4.30 eV (4.2 across c and 4.5 along c). With the transitions between bands, the lowest plasmon lies at 13.37 eV, where the mean ε₁ rises through zero and ε₂, with the free electrons' part, is 0.46.", "Up to 8 eV, the mean ε₂ of the transitions between bands has local peaks of 71 at 0.6 eV and 12 at 4.2 eV. It is already over 1 at 0.3 eV, the lowest energy that is looked at, so no onset is given. A clear window, in which it stays under 1 just above the plasmon, is looked for only where the plasmon lies under 5 eV.", "At 633 nm, depending on the polarisation, it reflects 59% across c and 63% along c, a contrast of 4 points.", "The absorption of a small sphere of it in water has no strong, clear peak between 0.5 and 5 eV, but rises to 53 μm² per μm³ by 5 eV. The sphere's plasmon needs ε₁ near −3.5 and a small ε₂.", "From 3.26 eV to 4.10 eV, ε₁ is negative for one polarisation and positive for another, and that is the widest of several such stretches. But to count as hyperbolic it has to be larger in size than ε₂ in both, and no such range is 0.05 eV wide. Within that stretch it comes nearest at 3.64 eV, where ε is −3.8 + 7.0i across c and 3.0 + 11i along c."]}, "run_times": {"this_property": ["r²SCAN single point with independent-particle optics (6 atoms, 600 k-points, 82 bands, k·p interpolation between the k-points): 68 s on 4 vCPUs (Intel Xeon)."]}}